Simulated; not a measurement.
{"formula": "MoO3", "space_group": "Pna2_1", "property": "Seebeck coefficient against doping and temperature", "of": {"carriers": "holes"}, "method": {"name": "Boltzmann equation at a constant relaxation time, on r²SCAN's bands with spin–orbit coupling", "program": "The DFT code and BoltzTraP2 26.3.1", "known_error": "In our only tests with gaps over 1 eV in r²SCAN, on three oxides and TiCoSb, whose gaps reach 2.2 eV, it fell short of all 14 measured coefficients, typically by a third."}, "notes": ["BoltzTraP2 interpolated the bands from 443 k-points that symmetry leaves distinct, and misses further points near the edges by about 1 meV.", "Each mass is that of one parabolic band with as many holes and the same conductivity or Seebeck coefficient.", "The values without an axis are for grains of all orientations side by side.", "While one sign of carrier conducts, the coefficient depends on how the relaxation time changes with energy, and not on its length. The second set of values has scattering in proportion to the density of states, which in doped crystals missed measurements by more, nearly always falling short, and sometimes had the wrong sign.", "Doping only moves the Fermi level in the static crystal's bands, which is crude at 10²¹ per cm³. Phonon drag and polarons are left out, and whether the crystal can be so doped or so heated isn't calculated.", "The remaining notes are on the crystal's structure and ground state.", "The gap in r²SCAN is typically 20 to 30% too narrow, by our tests."], "caution": "Some of these results are doubtful; see the notes after them.", "values": {"net_doping_per_cm3": [1e+18, 1e+19, 1e+20, 1e+21], "seebeck_coefficient_microvolt_per_K": {"300 K": [788, 589, 393, 204], "600 K": [850, 652, 453, 254], "900 K": [879, 681, 482, 283]}, "seebeck_coefficient_with_scattering_by_density_of_states_microvolt_per_K": {"300 K": [700, 503, 314, 175], "600 K": [826, 628, 431, 241], "900 K": [863, 665, 466, 269]}, "seebeck_coefficient_by_axis_microvolt_per_K": {"a": {"300 K": [781, 582, 386, 198], "600 K": [847, 648, 450, 252], "900 K": [877, 679, 480, 281]}, "b": {"300 K": [779, 581, 385, 198], "600 K": [849, 651, 453, 255], "900 K": [880, 682, 484, 285]}, "c": {"300 K": [814, 616, 418, 224], "600 K": [856, 658, 459, 257], "900 K": [881, 683, 484, 284]}}, "conductivity_over_relaxation_time_1e18_per_ohm_m_s": {"300 K": [0.0085, 0.085, 0.85, 8.6], "600 K": [0.0088, 0.088, 0.88, 8.9], "900 K": [0.0087, 0.087, 0.87, 8.7]}, "conductivity_over_relaxation_time_by_axis_1e18_per_ohm_m_s": {"a": {"300 K": [0.0098, 0.098, 0.98, 9.8], "600 K": [0.0098, 0.098, 0.98, 9.8], "900 K": [0.0096, 0.096, 0.96, 9.5]}, "b": {"300 K": [0.0098, 0.098, 0.98, 9.7], "600 K": [0.0099, 0.099, 0.99, 9.9], "900 K": [0.0098, 0.098, 0.98, 9.8]}, "c": {"300 K": [0.0057, 0.057, 0.58, 6.3], "600 K": [0.0068, 0.068, 0.68, 7.0], "900 K": [0.0068, 0.068, 0.68, 6.8]}}, "fermi_level_below_the_valence_band_top_eV": {"300 K": [-0.16, -0.1, -0.04, 0.03], "600 K": [-0.38, -0.26, -0.14, -0.01], "900 K": [-0.61, -0.43, -0.25, -0.07]}, "conductivity_mass_in_electron_masses": {"300 K": [3.3, 3.3, 3.3, 3.3], "600 K": [3.2, 3.2, 3.2, 3.2], "900 K": [3.2, 3.2, 3.2, 3.2]}, "seebeck_mass_in_electron_masses": {"300 K": [9.7, 9.8, 9.9, 10], "600 K": [7.9, 7.9, 7.9, 7.6], "900 K": [6.6, 6.6, 6.6, 6.4]}, "highest_power_factor_over_relaxation_time_1e10_W_per_m_K2_s": {"300 K": 36, "600 K": 58, "900 K": 70}, "doping_at_that_power_factor_per_cm3": {"300 K": 1e+21, "600 K": 1e+21, "900 K": 1e+21}, "seebeck_coefficient_at_that_power_factor_microvolt_per_K": {"300 K": 204, "600 K": 254, "900 K": 283}, "gap_of_these_bands_eV": 2.18}, "structure": {"cell": {"a": 5.587, "b": 5.423, "c": 7.163}, "sites": [["Mo", "4a", 0.0834, 0.006, 0], ["O", "4a", 0.0083, 0.9309, 0.2479], ["O", "4a", 0.1987, 0.2867, 0.4594], ["O", "4a", 0.2488, 0.271, 0.0362]], "relaxed_in": "r²SCAN", "starting_structure": "a calculated one from the Materials Project"}, "ground_state": {"method": "r²SCAN", "program": "dft", "energy_above_hull_meV_per_atom": 0, "magnetic_order": "none"}, "notes_on_the_results": {"notes": ["The bands have a gap of 2.18 eV, against a gap of 2.19 eV without spin–orbit coupling.", "Within 0.3 eV of their top, the valence bands have maxima at Γ (one valley), at the zone-boundary point k = (0.5, 0.5, 0) (one valley, 0.05 eV lower), at Γ (one valley, 0.06 eV lower), at the zone-boundary point k = (0.5, 0.5, 0.5) (one valley, in one spin–orbit branch, 0.16 eV lower) and further off at other points. Here k is in the reciprocal axes of the conventional cell. Valleys with a barrier of under 15 meV between them count as one. Where the coupling parts the spins, a valley that is named for a point may lie beside it.", "The highest power factor is sought among the dopings of 10¹⁷ to 10²¹ per cm³ that give the coefficient the carriers' own sign, and leave the Fermi level within 0.5 eV of the gap. At 300, 600 and 900 K it is still rising at one of those limits.", "The remaining notes are on the crystal's structure and ground state.", "The crystal's relaxation began in space group Pc with 16 atoms in the primitive cell, and ended within 0.03 Å of the higher symmetry of space group Pna2_1."]}, "run_times": {"this_property": ["r²SCAN+SOC single point with band energies, 4 runs (16 atoms, 48 k-points): from 15 s (bands at 31 k-points) to 65 s (bands at 223 k-points) on 16 vCPUs (AMD EPYC), summing to 2.4 min.", "BoltzTraP2, band interpolation and Boltzmann transport (16 atoms, 32 bands, 443 irreducible k-points): 42 s on 4 vCPUs (AMD EPYC).", "BoltzTraP2, band interpolation and search for valleys (16 atoms, 32 bands, 443 irreducible k-points): 16 s on 4 vCPUs (AMD EPYC).", "Together these used 42 vCPU-minutes."]}}